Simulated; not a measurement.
{"formula": "CsAlH5As3O12", "space_group": "Cc", "property": "Bader charges", "method": {"name": "r²SCAN, with Bader's analysis of the density", "program": "our DFT code", "known_error": "In our tests on over 100 crystals, our DFT code's and VASP's mean charges of an element differed by 0.01 e in the median, and by about 0.3 e at most, in perchlorates, where our DFT code's match a calculation with all the electrons."}, "notes": ["Sites are numbered by element in the order of the structure's list, and are given only where an element's atoms differ by 0.05 e or more.", "A Bader charge is not an oxidation state: in a salt it's usually smaller, and in an alloy it also counts how the atoms share the space.", "Our own script averages the atoms' charges, and gives any maximum of the density on a bond between two like atoms of a non-metal or metalloid to those atoms.", "The remaining notes are on the crystal's structure and ground state.", "The gap in r²SCAN is typically 20 to 30% too narrow, by our tests."], "structure": {"cell": {"a": 4.633, "b": 14.842, "c": 15.076, "beta": 93.42}, "sites": [["Cs", "4a", -0.006, 0.019, -0.007], ["Al", "4a", 0.0327, 0.1392, 0.2525], ["H", "4a", 0.1899, 0.3546, 0.2969], ["H", "4a", 0.2024, 0.337, 0.0961], ["H", "4a", 0.1877, 0.0962, 0.6685], ["H", "4a", 0.3137, 0.2162, 0.5022], ["H", "4a", 0.3775, 0.1961, 0.949], ["As", "4a", 0.0119, 0.2806, 0.6315], ["As", "4a", 0.0259, 0.4932, 0.2434], ["As", "4a", 0.0648, 0.2938, 0.8801], ["O", "4a", 0.1199, 0.2961, 0.5285], ["O", "4a", 0.1748, 0.4167, 0.3188], ["O", "4a", 0.2137, 0.1899, 0.902], ["O", "4a", 0.2479, 0.1457, 0.1499], ["O", "4a", 0.2777, 0.2284, 0.3111], ["O", "4a", 0.2809, 0.0471, 0.3004], ["O", "4a", 0.2854, 0.2691, 0.7082], ["O", "4a", 0.2875, 0.4508, 0.6957], ["O", "4a", 0.3157, 0.3692, 0.8559], ["O", "4a", 0.375, 0.3298, 0.1358], ["O", "4a", 0.3651, 0.0648, 0.6543], ["O", "4a", 0.4518, 0.168, 0.4811]], "relaxed_in": "r²SCAN", "starting_structure": "a measured one from the Crystallography Open Database"}, "values": {"mean_charges_e": {"Cs": 0.92, "Al": 2.61, "H": 0.65, "As": 2.85, "O": -1.28}, "charges_of_unlike_sites_e": {"O1": -1.24, "O2": -1.22, "O3": -1.23, "O4": -1.34, "O5": -1.31, "O6": -1.32, "O7": -1.33, "O8": -1.32, "O9": -1.32, "O10": -1.23, "O11": -1.22, "O12": -1.25}, "mean_basin_volumes_Å3": {"Cs": 36.5, "Al": 3.2, "H": 1.7, "As": 7.4, "O": 15.7}}, "ground_state": {"method": "r²SCAN", "program": "our DFT code", "energy_above_hull_meV_per_atom": 0, "magnetic_order": "none"}, "run_times": {"this_property": ["Our DFT code, r²SCAN single point with Bader charges (44 atoms, 80 k-points): 38 s on 16 vCPUs (AMD EPYC)."]}}